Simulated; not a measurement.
{"formula": "ThNBr", "space_group": "P4/nmm", "property": "point defect", "of": {"defect": "Th vacancy"}, "method": {"name": "HSE06 supercell at one k-point, with the atoms held where r²SCAN+rVV10 left them after a search in PBEsol, and corrected for its size", "program": "VASP 6.6.1, with our DFT code for the band gap and the permittivities, and pydefect 0.10.1 for the correction"}, "notes": ["Charges from +2 to −4 were calculated, in a supercell of 48 atoms whose images lie 11.2 Å apart. There, at one mean-value k-point, away from Γ, VASP relaxed 50 defect structures with PBEsol, and then, with r²SCAN+rVV10, the best at each charge that the defect held. A relaxation stops, often at its first step in the second functional, once it is predicted to gain under 4 meV more in the first or 8 meV in the second, and that gain is counted. One that runs out of steps may have up to 50 meV left. The size correction (after Kumagai and Oba) uses a static permittivity of 11 to 25 by axis.", "Only the nearest neighbours are listed, so longer bonds may be left out.", "The remaining notes are on the crystal's structure and ground state.", "The gap in r²SCAN+rVV10 is typically 20 to 30% too narrow, by our tests."], "caution": "Some of these results are doubtful; see the notes after them.", "structure": {"origin_choice": 2, "cell": {"a": 4.093, "c": 7.585}, "sites": [["Th", "2c", 0.25, 0.25, 0.1514], ["N", "2a", 0.75, 0.25, 0], ["Br", "2c", 0.25, 0.25, 0.6334]], "relaxed_in": "r²SCAN+rVV10", "starting_structure": "a calculated one from the Materials Project"}, "values": {"host_band_gap_eV": 3.63, "stable_charges": [2, 1, -4], "transition_levels": [{"charges": "+2/+1", "above_valence_band_eV": 1.56, "below_conduction_band_eV": 2.07}, {"charges": "+1/-4", "above_valence_band_eV": 1.75, "below_conduction_band_eV": 1.88}]}, "ground_state": {"method": "r²SCAN+rVV10", "program": "our DFT code", "energy_above_hull_meV_per_atom": 0, "magnetic_order": "none"}, "notes_on_the_results": {"notes": ["VASP then ran HSE06 on eight of the defect's structures and on the perfect cell, with the atoms held. Those are the states that were stable in r²SCAN or might become so, and the hybrid hasn't tested any other charge. The valence-band top is the perfect cell's highest level, moved by r²SCAN's step from its k-point to the true top, and the gap of 3.6 eV is HSE06's by our DFT code. These values leave out spin–orbit coupling, which hardly changes the ground state's gap.", "As the Fermi level rises through the gap, the defect's charge goes from +2 to +1, then −4. (+2/+1) lies 1.56 eV above the valence-band top and 2.07 eV below the conduction-band bottom. (+1/−4) lies 1.75 eV above the valence-band top and 1.88 eV below the conduction-band bottom. It takes more than one electron at once (negative U), and there the charge 0 lies 0.38 eV higher, −1 lies 0.85 eV higher, −2 lies 1.43 eV higher and −3 lies 0.52 eV higher.", "Counting from the valence-band top, the study from r²SCAN+rVV10's energies, in the same gap, has (+2/+1) at 1.41 eV; (+1/−4) at 1.71 eV.", "At a charge of −4, its 4 nearest N (at first 2.35 Å away) move about 0.25 Å outwards. At a charge of +1, with one unpaired electron and 90% of the atoms' spin on two N and one Th, its 4 nearest N (at first 2.35 Å away) move by up to 0.2 Å outwards and 0.7 Å inwards, and two N have formed a bond of 1.19 Å. At a charge of +2, one N atom nearby moves 2.7 Å, into the empty site, and then has 1 N at 1.12 Å.", "At a charge of 0, HSE06 leaves a force of 2.0 eV/Å, net of any in the perfect cell, on an atom of a localised state that misses being stable by 0.38 eV, so that state might gain up to some tenths of an eV by relaxing.", "At a charge of −2 or above, the vacancy's holes can bond the anions around it in many ways. So further starting structures brought those anions together, or moved one towards the empty site. The most promising new structures, if any, were also relaxed in r²SCAN+rVV10, and count where it finds them clearly lower. A still lower one isn't ruled out. Much of the conduction-band bottom lies on Th, whose 5f levels r²SCAN+rVV10 misplaces, so the defect's levels are less sure than usual.", "HSE06 often makes so wide a gap too narrow, by a few tenths of an eV or, in the widest, by over 2 eV, so levels may lie further from one edge or both than is given, and one just inside the true gap may be missed.", "The remaining notes are on the crystal's structure and ground state.", "The crystal's strongest bonds, judged by their lengths, formed layers before its relaxation, and now form a three-dimensional network."], "on_the_method": {"known_error": "This sort of defect wasn't checked systematically, but donors' levels deeper than 0.1 eV were 0.3 eV from measured ones on average, and anion vacancies' 0.5 eV."}}, "run_times": {"this_property": ["Our DFT code, r²SCAN single point, 2 runs (6 atoms): 5 s (64 k-points) and 7 s (294 k-points) on 4 vCPUs (AMD EPYC).", "Our DFT code, r²SCAN single point with band energies, 2 runs (6 atoms, 64 k-points): 6 s (bands at 10 k-points) and 8 s (bands at 67 k-points) on 4 vCPUs (AMD EPYC).", "Our DFT code, HSE06 single point with band energies (6 atoms, 64 k-points, bands at 1 k-point): 24 s on 16 vCPUs (AMD EPYC).", "Our DFT code, r²SCAN single point with band energies (6 atoms, 144 k-points, bands at 4 k-points): 8 s on 4 vCPUs (AMD EPYC).", "Our DFT code, r²SCAN DFPT Γ-point phonons, permittivity and Born charges with their ground state (6 atoms, 64 k-points, further k-points of its own for the field's response): 33 s on 4 vCPUs (AMD EPYC).", "pydefect, finite-size charge corrections, 60 runs: 2 to 4 s each on 4 vCPUs, summing to 2.2 min.", "Its runs, timed or not, include those on the perfect crystal, and the semilocal search for the defect's structures."]}}